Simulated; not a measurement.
{"formula": "Sr2CuO2Br2", "space_group": "I4/mmm", "property": "band gap", "method": {"name": "HSE06, without phonons or spin–orbit coupling", "program": "dft", "known_error": "In our tests on nine magnetic oxides of copper, HSE06's gap was always wider than the measured one, by 1.4 eV on average."}, "notes": ["Whether the gap is direct is judged in the zone of the magnetic cell, which is twice as large as the crystal's primitive cell and folds its bands.", "Excitations within a partly filled d shell can absorb light far below this gap.", "The remaining notes are on the crystal's structure and ground state.", "r²SCAN+rVV10 can choose the wrong magnetic order, or give one to a crystal that really has none."], "structure": {"cell": {"a": 3.97, "c": 17.243}, "sites": [["Sr", "4e", 0, 0, 0.4033], ["Cu", "2a", 0, 0, 0], ["O", "4c", 0, 0.5, 0], ["Br", "4e", 0, 0, 0.1776]], "relaxed_in": "r²SCAN+rVV10", "starting_structure": "a calculated one from the Materials Project"}, "values": {"band_gap_eV": 2.69, "gap_type": "indirect", "least_direct_gap_eV": 3.36, "sizes_of_the_largest_moments_within_atomic_spheres_μB": {"Cu": 0.67}}, "ground_state": {"method": "r²SCAN+rVV10", "program": "dft", "energy_above_hull_meV_per_atom": 0, "band_gap_eV": 0.57, "magnetic_order": "antiferromagnetic"}, "run_times": {"this_property": ["HSE06 single point with band energies (14 atoms, 24 k-points, bands at 5 k-points, spin-polarised): 29 s on 16 vCPUs (AMD EPYC)."]}}